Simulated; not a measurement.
{"formula": "Au4Zn5", "space_group": "C2/m", "property": "optical response and colour of a metal", "method": {"name": "r²SCAN", "program": "dft", "known_error": "In our tests on 21 metals, its reflectance near 633 nm missed the measured one by 4 percentage points in the median, but by 19 to 28 in copper, TiN and AuAl₂, and in an earlier test by 38 in VN."}, "notes": ["The spectrum is that of independent particles, without local fields or spin–orbit coupling. The free electrons' damping isn't calculated, but taken as 0.1 eV. The transitions between bands are smeared by 0.1 eV, and their lifetimes, which would smooth peaks and dips, are left out.", "A reflectance is a flat surface's at normal incidence, and the colour is that of its mirror reflection in daylight. They and ε are means over polarisations. The film is free-standing and has that mean ε, and the sunlight is AM1.5G. The sphere is far smaller than the wavelength, and a value for a range is a mean over photon energy.", "r²SCAN puts the filled d bands of Au too high, so any transitions from them begin too low, in a true metal by some tenths of an eV.", "The lowest plasmon is taken as the first energy at which ε₁ rises through zero with an ε₂ under 2, or under 5 if that zero is sharp."], "structure": {"cell": {"a": 8.608, "b": 3.987, "c": 8.417, "beta": 104.58}, "sites": [["Au", "4i", 0.0298, 0, 0.3371], ["Au", "4i", 0.3411, 0, 0.1126], ["Zn", "2a", 0, 0, 0], ["Zn", "4i", 0.3205, 0, 0.779], ["Zn", "4i", 0.3436, 0, 0.4424]], "relaxed_in": "r²SCAN", "starting_structure": "a calculated one from the Alexandria database"}, "values": {"unscreened_plasma_energy_of_free_electrons_eV": 8.17, "least_unscreened_plasma_energy_over_polarisations_eV": 7.87, "polarisation_of_plasmon_and_onset": "none, as they are those of the mean ε", "lowest_plasmon_eV": null, "interband_onset_eV": null, "reflectance_percent": {"450 nm": 68, "550 nm": 76, "633 nm": 77, "650 nm": 78}, "permittivity_at_633_nm": {"ε1": -20, "ε2": 16}, "interband_ε2": {"0.5 eV": 92, "0.75 eV": 52, "1 eV": 22, "1.25 eV": 19, "1.5 eV": 20, "2 eV": 15, "3 eV": 8.2, "5 eV": 4.1}, "plasmonic_quality_−ε1/ε2_at_633_nm": 1.2, "colour_CIELAB": {"L*": 90, "a*": -1, "b*": 5, "C*": 5}, "sunlight_absorbed_by_an_opaque_piece_percent": 20, "daylight_through_a_10_nm_film_percent": 25, "width_of_hyperbolic_range_eV": 0.0, "absorption_of_a_small_sphere_in_water_um2_per_um3": {"400 to 700 nm": 15, "700 to 1350 nm": 2.3}, "mean_interband_ε2_from_800_to_2500_nm": 35}, "ground_state": {"method": "r²SCAN", "program": "dft", "energy_above_hull_meV_per_atom": 27, "magnetic_order": "none"}, "notes_on_the_results": {"notes": ["The free electrons' plasma energy is 8.17 eV (8.4 at 29° from a, 8.2 along b and 7.9 at 44° from c). The mean ε₁ first rises through zero at 10.63 eV, but with an ε₂ of 2.2 that is too damped to count as a plasmon. With such a loss a zero counts only if its width is under a fifth of its energy, and this one's width is more than that energy. The mean ε has no plasmon up to 21 eV.", "The mean ε₂ of the transitions between bands is already over 1 at 0.3 eV, the lowest energy that is looked at, so no onset is given.", "At 633 nm, depending on the polarisation, the reflectance runs from 75 to 80%, a contrast of 5 points.", "The absorption of a small sphere of it in water has no strong, clear peak between 0.5 and 5 eV, but rises to 114 μm² per μm³ by 5 eV. The sphere's plasmon needs ε₁ near −3.5 and a small ε₂.", "The remaining notes are on the crystal's structure and ground state.", "The crystal's relaxation began in space group P-1 with 9 atoms in the primitive cell, and ended within 0.03 Å of the higher symmetry of space group C2/m."]}, "run_times": {"this_property": ["r²SCAN single point with independent-particle optics (9 atoms, 495 k-points, 113 bands, k·p interpolation between the k-points): 1.8 min on 16 vCPUs (AMD EPYC)."]}}